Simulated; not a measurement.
{"formula": "FeC6O4Cl2·3H2O", "space_group": "C2/c", "property": "infrared spectrum", "method": {"name": "r²SCAN+U+rVV10 (U = 2.5 eV on Fe), from the harmonic vibrations at Γ and the Born charges, with those charges from Berry phases, and with the electronic permittivity in HSE06", "program": "dft", "known_error": "In our tests of r²SCAN on 200 measured infrared and Raman lines of 41 crystals, half of the frequencies were within 1.6% and nine in ten within 7%, soft ones worst, but no intensity was compared with a measurement; none of those tests was on a magnet."}, "notes": ["In our tests HSE06's electronic permittivity was 5% below the measured one in MnO, and 7 to 25% below PBEsol+U's in four oxides.", "By symmetry, the optical modes are 32Ag + 34Bg, seen in Raman spectra alone; and 31Au + 32Bu, seen in infrared spectra alone.", "Only a few kinds of bond are examined in naming a mode's motion, so it may also stretch others.", "The lines are at their harmonic, transverse frequencies. Stability away from Γ wasn't calculated. Intensities are areas, averaged over directions and for a mole of the formula as it's written. A relative one has the largest as 100, and is null where symmetry forbids the line. Brackets give the direction of the field that is absorbed. Only the main shares of the kinetic energy are given.", "Harmonic stretches of bonds to H lie several per cent above the real ones.", "The remaining notes are on the crystal's structure and ground state.", "In our tests on oxides, the gap in r²SCAN with a U missed measured ones by 0.5 eV on average, and was about as often too wide as too narrow.", "r²SCAN+U+rVV10 can choose the wrong magnetic order, or give one to a crystal that really has none."], "caution": "The crystal's structure or ground state is in some doubt; see the notes after the results.", "structure": {"cell": {"a": 4.81, "b": 14.031, "c": 13.687, "beta": 93.44}, "sites": [["Fe", "4e", 0, 0.1142, 0.25], ["H", "8f", 0.1235, 0.1972, 0.7911], ["H", "8f", 0.1082, 0.4823, 0.8459], ["H", "8f", 0.183, 0.0608, 0.6974], ["C", "8f", 0.0337, 0.3212, 0.4826], ["C", "8f", 0.0581, 0.2459, 0.4167], ["C", "8f", 0.2046, 0.3251, 0.5683], ["O", "4e", 0, 0.8436, 0.25], ["O", "8f", 0.1064, 0.2298, 0.1565], ["O", "8f", 0.1797, 0.3831, 0.6378], ["O", "8f", 0.2138, 0.0064, 0.1818], ["Cl", "8f", 0.2271, 0.4042, 0.0395]], "relaxed_in": "r²SCAN+U+rVV10 (U = 2.5 eV on Fe)", "starting_structure": "a measured one from the Crystallography Open Database"}, "values": {"infrared_active_lines": 63, "strongest_line_cm-1": 3490, "its_intensity_km_per_mol": 3596, "total_intensity_km_per_mol": 19341, "highest_polar_longitudinal_frequency_cm-1": 3675, "lines": [{"frequency_cm-1": 48, "symmetry": "Bg", "relative_intensity": null, "raman_active": true, "kinetic_energy": "O 52%, Fe 36%"}, {"frequency_cm-1": 52, "symmetry": "Bu (⊥ b)", "relative_intensity": 0, "raman_active": false, "kinetic_energy": "O 39%, C 29%, Cl 29%", "motion": "shifts C₆O₄Cl₂ groups"}, {"frequency_cm-1": 62, "symmetry": "Au (∥ b)", "relative_intensity": 0, "raman_active": false, "kinetic_energy": "Cl 48%, C 32%, O 17%", "motion": "shifts C₆O₄Cl₂ groups"}, {"frequency_cm-1": 84, "symmetry": "Bu (⊥ b)", "relative_intensity": 3, "raman_active": false, "kinetic_energy": "O 60%, Cl 23%"}, {"frequency_cm-1": 90, "symmetry": "Ag", "relative_intensity": null, "raman_active": true, "kinetic_energy": "O 48%, Fe 24%, Cl 18%"}, {"frequency_cm-1": 95, "symmetry": "Bg", "relative_intensity": null, "raman_active": true, "kinetic_energy": "O 86%", "motion": "shifts H₂O groups"}, {"frequency_cm-1": 104, "symmetry": "Bu (⊥ b)", "relative_intensity": 0, "raman_active": false, "kinetic_energy": "O 73%", "motion": "shifts H₂O groups"}, {"frequency_cm-1": 108, "symmetry": "Bg", "relative_intensity": null, "raman_active": true, "kinetic_energy": "Cl 70%, O 20%", "motion": "turns C₆O₄Cl₂ groups"}, {"frequency_cm-1": 109, "symmetry": "Au (∥ b)", "relative_intensity": 0, "raman_active": false, "kinetic_energy": "Cl 37%, O 28%, C 25%", "motion": "shifts C₆O₄Cl₂ groups"}, {"frequency_cm-1": 113, "symmetry": "Ag", "relative_intensity": null, "raman_active": true, "kinetic_energy": "Cl 74%, O 16%", "motion": "turns C₆O₄Cl₂ groups"}, {"frequency_cm-1": 114, "symmetry": "Bg", "relative_intensity": null, "raman_active": true, "kinetic_energy": "O 73%, Fe 23%", "motion": "shifts H₂O groups"}, {"frequency_cm-1": 127, "symmetry": "Ag", "relative_intensity": null, "raman_active": true, "kinetic_energy": "O 69%, Cl 24%"}, {"frequency_cm-1": 130, "symmetry": "Au (∥ b)", "relative_intensity": 0, "raman_active": false, "kinetic_energy": "O 79%", "motion": "shifts H₂O groups"}, {"frequency_cm-1": 135, "symmetry": "Bg", "relative_intensity": null, "raman_active": true, "kinetic_energy": "Cl 60%, O 26%", "motion": "turns C₆O₄Cl₂ groups"}, {"frequency_cm-1": 137, "symmetry": "Bu (⊥ b)", "relative_intensity": 3, "raman_active": false, "kinetic_energy": "O 37%, Fe 26%, Cl 24%"}, {"frequency_cm-1": 151, "symmetry": "Bu (⊥ b)", "relative_intensity": 0, "raman_active": false, "kinetic_energy": "O 49%, Cl 22%, C 19%", "motion": "bends C₆O₄Cl₂ groups"}, {"frequency_cm-1": 151, "symmetry": "Ag", "relative_intensity": null, "raman_active": true, "kinetic_energy": "O 52%, Cl 32%"}, {"frequency_cm-1": 153, "symmetry": "Au (∥ b)", "relative_intensity": 0, "raman_active": false, "kinetic_energy": "O 44%, Cl 34%, C 16%", "motion": "bends C₆O₄Cl₂ groups"}, {"frequency_cm-1": 157, "symmetry": "Bg", "relative_intensity": null, "raman_active": true, "kinetic_energy": "O 69%"}, {"frequency_cm-1": 158, "symmetry": "Bu (⊥ b)", "relative_intensity": 0, "raman_active": false, "kinetic_energy": "O 61%, C 16%", "motion": "bends C₆O₄Cl₂ groups"}, {"frequency_cm-1": 161, "symmetry": "Ag", "relative_intensity": null, "raman_active": true, "kinetic_energy": "O 62%, Cl 24%"}, {"frequency_cm-1": 164, "symmetry": "Au (∥ b)", "relative_intensity": 0, "raman_active": false, "kinetic_energy": "Cl 55%, O 24%"}, {"frequency_cm-1": 177, "symmetry": "Bg", "relative_intensity": null, "raman_active": true, "kinetic_energy": "O 66%, Cl 19%"}, {"frequency_cm-1": 180, "symmetry": "Bu (⊥ b)", "relative_intensity": 0, "raman_active": false, "kinetic_energy": "Cl 49%, Fe 29%, O 18%"}, {"frequency_cm-1": 181, "symmetry": "Au (∥ b)", "relative_intensity": 0, "raman_active": false, "kinetic_energy": "O 59%, C 21%", "motion": "bends C₆O₄Cl₂ groups"}, {"frequency_cm-1": 197, "symmetry": "Au (∥ b)", "relative_intensity": 0, "raman_active": false, "kinetic_energy": "O 72%"}, {"frequency_cm-1": 197, "symmetry": "Bg", "relative_intensity": null, "raman_active": true, "kinetic_energy": "O 75%", "motion": "shifts H₂O groups"}, {"frequency_cm-1": 200, "symmetry": "Bu (⊥ b)", "relative_intensity": 1, "raman_active": false, "kinetic_energy": "O 76%", "motion": "shifts H₂O groups"}, {"frequency_cm-1": 205, "symmetry": "Ag", "relative_intensity": null, "raman_active": true, "kinetic_energy": "O 60%, Fe 29%"}, {"frequency_cm-1": 207, "symmetry": "Bg", "relative_intensity": null, "raman_active": true, "kinetic_energy": "O 56%, Fe 32%", "motion": "shifts H₂O groups"}, {"frequency_cm-1": 210, "symmetry": "Ag", "relative_intensity": null, "raman_active": true, "kinetic_energy": "O 78%", "motion": "bends C₆O₄Cl₂ groups"}, {"frequency_cm-1": 220, "symmetry": "Bu (⊥ b)", "relative_intensity": 3, "raman_active": false, "kinetic_energy": "O 67%, Cl 19%", "motion": "shifts H₂O groups"}, {"frequency_cm-1": 221, "symmetry": "Bg", "relative_intensity": null, "raman_active": true, "kinetic_energy": "O 47%, Fe 40%"}, {"frequency_cm-1": 249, "symmetry": "Bu (⊥ b)", "relative_intensity": 2, "raman_active": false, "kinetic_energy": "O 51%, C 41%", "motion": "bends C₆O₄Cl₂ groups"}, {"frequency_cm-1": 260, "symmetry": "Au (∥ b)", "relative_intensity": 2, "raman_active": false, "kinetic_energy": "O 60%, C 29%", "motion": "bends C₆O₄Cl₂ groups"}, {"frequency_cm-1": 265, "symmetry": "Au (∥ b)", "relative_intensity": 0, "raman_active": false, "kinetic_energy": "O 41%, C 31%", "motion": "bends C₆O₄Cl₂ groups"}, {"frequency_cm-1": 287, "symmetry": "Bu (⊥ b)", "relative_intensity": 6, "raman_active": false, "kinetic_energy": "Fe 35%, O 33%, C 23%"}, {"frequency_cm-1": 289, "symmetry": "Ag", "relative_intensity": null, "raman_active": true, "kinetic_energy": "O 66%, Cl 18%", "motion": "bends C₆O₄Cl₂ groups"}, {"frequency_cm-1": 297, "symmetry": "Bg", "relative_intensity": null, "raman_active": true, "kinetic_energy": "Cl 36%, C 28%, O 27%", "motion": "bends C₆O₄Cl₂ groups"}, {"frequency_cm-1": 298, "symmetry": "Ag", "relative_intensity": null, "raman_active": true, "kinetic_energy": "Cl 50%, O 26%, C 20%", "motion": "bends C₆O₄Cl₂ groups"}, {"frequency_cm-1": 307, "symmetry": "Bg", "relative_intensity": null, "raman_active": true, "kinetic_energy": "Cl 53%, O 26%", "motion": "bends C₆O₄Cl₂ groups"}, {"frequency_cm-1": 311, "symmetry": "Ag", "relative_intensity": null, "raman_active": true, "kinetic_energy": "O 53%, C 31%"}, {"frequency_cm-1": 313, "symmetry": "Au (∥ b)", "relative_intensity": 2, "raman_active": false, "kinetic_energy": "O 81%", "motion": "shifts H₂O groups"}, {"frequency_cm-1": 316, "symmetry": "Bg", "relative_intensity": null, "raman_active": true, "kinetic_energy": "C 77%", "motion": "bends C₆O₄Cl₂ groups"}, {"frequency_cm-1": 316, "symmetry": "Ag", "relative_intensity": null, "raman_active": true, "kinetic_energy": "C 56%, Cl 29%", "motion": "bends C₆O₄Cl₂ groups"}, {"frequency_cm-1": 343, "symmetry": "Bu (⊥ b)", "relative_intensity": 2, "raman_active": false, "kinetic_energy": "O 49%, H 35%, Fe 15%", "motion": "shifts H₂O groups"}, {"frequency_cm-1": 349, "symmetry": "Bg", "relative_intensity": null, "raman_active": true, "kinetic_energy": "O 62%, Fe 19%, H 15%", "motion": "shifts H₂O groups"}, {"frequency_cm-1": 366, "symmetry": "Bu (⊥ b)", "relative_intensity": 6, "raman_active": false, "kinetic_energy": "H 55%, O 34%"}, {"frequency_cm-1": 369, "symmetry": "Au (∥ b)", "relative_intensity": 0, "raman_active": false, "kinetic_energy": "O 70%", "motion": "shifts H₂O groups"}, {"frequency_cm-1": 395, "symmetry": "Ag", "relative_intensity": null, "raman_active": true, "kinetic_energy": "O 69%, Fe 18%", "motion": "shifts H₂O groups"}, {"frequency_cm-1": 402, "symmetry": "Bg", "relative_intensity": null, "raman_active": true, "kinetic_energy": "O 38%, H 38%, C 17%"}, {"frequency_cm-1": 413, "symmetry": "Bu (⊥ b)", "relative_intensity": 9, "raman_active": false, "kinetic_energy": "O 52%, Cl 31%", "motion": "bends C₆O₄Cl₂ groups"}, {"frequency_cm-1": 414, "symmetry": "Ag", "relative_intensity": null, "raman_active": true, "kinetic_energy": "O 56%, C 39%", "motion": "bends C₆O₄Cl₂ groups"}, {"frequency_cm-1": 418, "symmetry": "Bg", "relative_intensity": null, "raman_active": true, "kinetic_energy": "H 39%, O 35%, C 26%", "motion": "bends C₆O₄Cl₂ groups"}, {"frequency_cm-1": 423, "symmetry": "Au (∥ b)", "relative_intensity": 1, "raman_active": false, "kinetic_energy": "O 62%, Cl 26%", "motion": "bends C₆O₄Cl₂ groups"}, {"frequency_cm-1": 492, "symmetry": "Bu (⊥ b)", "relative_intensity": 0, "raman_active": false, "kinetic_energy": "O 92%", "motion": "bends C₆O₄Cl₂ groups"}, {"frequency_cm-1": 493, "symmetry": "Au (∥ b)", "relative_intensity": 0, "raman_active": false, "kinetic_energy": "O 94%", "motion": "bends C₆O₄Cl₂ groups"}, {"frequency_cm-1": 495, "symmetry": "Bg", "relative_intensity": null, "raman_active": true, "kinetic_energy": "O 89%", "motion": "bends C₆O₄Cl₂ groups"}, {"frequency_cm-1": 496, "symmetry": "Ag", "relative_intensity": null, "raman_active": true, "kinetic_energy": "O 94%", "motion": "bends C₆O₄Cl₂ groups"}, {"frequency_cm-1": 526, "symmetry": "Ag", "relative_intensity": null, "raman_active": true, "kinetic_energy": "C 60%, H 24%, O 16%", "motion": "bends C₆O₄Cl₂ groups"}, {"frequency_cm-1": 532, "symmetry": "Au (∥ b)", "relative_intensity": 3, "raman_active": false, "kinetic_energy": "H 89%", "motion": "turns H₂O groups"}, {"frequency_cm-1": 532, "symmetry": "Bg", "relative_intensity": null, "raman_active": true, "kinetic_energy": "C 79%, O 19%", "motion": "bends C₆O₄Cl₂ groups"}, {"frequency_cm-1": 540, "symmetry": "Ag", "relative_intensity": null, "raman_active": true, "kinetic_energy": "H 67%, C 22%", "motion": "turns H₂O groups"}, {"frequency_cm-1": 572, "symmetry": "Bg", "relative_intensity": null, "raman_active": true, "kinetic_energy": "O 43%, H 31%, C 23%"}, {"frequency_cm-1": 578, "symmetry": "Bu (⊥ b)", "relative_intensity": 1, "raman_active": false, "kinetic_energy": "H 65%, C 24%", "motion": "turns H₂O groups"}, {"frequency_cm-1": 578, "symmetry": "Ag", "relative_intensity": null, "raman_active": true, "kinetic_energy": "O 61%, C 31%"}, {"frequency_cm-1": 584, "symmetry": "Au (∥ b)", "relative_intensity": 3, "raman_active": false, "kinetic_energy": "C 77%", "motion": "bends C₆O₄Cl₂ groups"}, {"frequency_cm-1": 587, "symmetry": "Bu (⊥ b)", "relative_intensity": 0, "raman_active": false, "kinetic_energy": "C 65%, H 28%", "motion": "bends C₆O₄Cl₂ groups"}, {"frequency_cm-1": 592, "symmetry": "Bg", "relative_intensity": null, "raman_active": true, "kinetic_energy": "H 64%, O 24%", "motion": "turns H₂O groups"}, {"frequency_cm-1": 599, "symmetry": "Bu (⊥ b)", "relative_intensity": 6, "raman_active": false, "kinetic_energy": "O 42%, C 28%, H 17%", "motion": "bends C₆O₄Cl₂ groups"}, {"frequency_cm-1": 601, "symmetry": "Au (∥ b)", "relative_intensity": 1, "raman_active": false, "kinetic_energy": "O 34%, C 32%, H 25%", "motion": "bends C₆O₄Cl₂ groups"}, {"frequency_cm-1": 613, "symmetry": "Ag", "relative_intensity": null, "raman_active": true, "kinetic_energy": "H 92%", "motion": "turns H₂O groups"}, {"frequency_cm-1": 621, "symmetry": "Au (∥ b)", "relative_intensity": 0, "raman_active": false, "kinetic_energy": "H 61%, O 21%", "motion": "turns H₂O groups"}, {"frequency_cm-1": 632, "symmetry": "Bg", "relative_intensity": null, "raman_active": true, "kinetic_energy": "H 89%", "motion": "turns H₂O groups"}, {"frequency_cm-1": 637, "symmetry": "Bu (⊥ b)", "relative_intensity": 4, "raman_active": false, "kinetic_energy": "H 77%, O 18%", "motion": "turns H₂O groups"}, {"frequency_cm-1": 713, "symmetry": "Bu (⊥ b)", "relative_intensity": 16, "raman_active": false, "kinetic_energy": "H 91%", "motion": "turns H₂O groups"}, {"frequency_cm-1": 714, "symmetry": "Bg", "relative_intensity": null, "raman_active": true, "kinetic_energy": "H 91%", "motion": "turns H₂O groups"}, {"frequency_cm-1": 756, "symmetry": "Au (∥ b)", "relative_intensity": 15, "raman_active": false, "kinetic_energy": "H 89%", "motion": "turns H₂O groups"}, {"frequency_cm-1": 757, "symmetry": "Ag", "relative_intensity": null, "raman_active": true, "kinetic_energy": "H 90%", "motion": "turns H₂O groups"}, {"frequency_cm-1": 768, "symmetry": "Bu (⊥ b)", "relative_intensity": 3, "raman_active": false, "kinetic_energy": "C 90%", "motion": "bends C₆O₄Cl₂ groups"}, {"frequency_cm-1": 769, "symmetry": "Au (∥ b)", "relative_intensity": 0, "raman_active": false, "kinetic_energy": "C 90%", "motion": "bends C₆O₄Cl₂ groups"}, {"frequency_cm-1": 791, "symmetry": "Bg", "relative_intensity": null, "raman_active": true, "kinetic_energy": "C 94%", "motion": "bends C₆O₄Cl₂ groups"}, {"frequency_cm-1": 791, "symmetry": "Ag", "relative_intensity": null, "raman_active": true, "kinetic_energy": "C 95%", "motion": "bends C₆O₄Cl₂ groups"}, {"frequency_cm-1": 802, "symmetry": "Bu (⊥ b)", "relative_intensity": 23, "raman_active": false, "kinetic_energy": "H 87%", "motion": "turns H₂O groups"}, {"frequency_cm-1": 805, "symmetry": "Bg", "relative_intensity": null, "raman_active": true, "kinetic_energy": "H 56%, C 33%", "motion": "turns H₂O groups"}, {"frequency_cm-1": 815, "symmetry": "Ag", "relative_intensity": null, "raman_active": true, "kinetic_energy": "C 67%, O 19%", "motion": "bends C₆O₄Cl₂ groups"}, {"frequency_cm-1": 828, "symmetry": "Bg", "relative_intensity": null, "raman_active": true, "kinetic_energy": "C 47%, H 37%, O 15%", "motion": "bends C₆O₄Cl₂ groups"}, {"frequency_cm-1": 836, "symmetry": "Au (∥ b)", "relative_intensity": 0, "raman_active": false, "kinetic_energy": "H 93%", "motion": "turns H₂O groups"}, {"frequency_cm-1": 838, "symmetry": "Ag", "relative_intensity": null, "raman_active": true, "kinetic_energy": "H 85%", "motion": "turns H₂O groups"}, {"frequency_cm-1": 860, "symmetry": "Au (∥ b)", "relative_intensity": 3, "raman_active": false, "kinetic_energy": "C 61%, O 27%", "motion": "stretches C–Cl"}, {"frequency_cm-1": 861, "symmetry": "Bu (⊥ b)", "relative_intensity": 4, "raman_active": false, "kinetic_energy": "C 61%, O 27%", "motion": "stretches C–Cl"}, {"frequency_cm-1": 907, "symmetry": "Ag", "relative_intensity": null, "raman_active": true, "kinetic_energy": "C 81%", "motion": "stretches C–C"}, {"frequency_cm-1": 909, "symmetry": "Bg", "relative_intensity": null, "raman_active": true, "kinetic_energy": "C 80%", "motion": "stretches C–C"}, {"frequency_cm-1": 1022, "symmetry": "Bu (⊥ b)", "relative_intensity": 0, "raman_active": false, "kinetic_energy": "C 82%, O 17%", "motion": "stretches C–C"}, {"frequency_cm-1": 1022, "symmetry": "Au (∥ b)", "relative_intensity": 0, "raman_active": false, "kinetic_energy": "C 82%, O 17%", "motion": "stretches C–C"}, {"frequency_cm-1": 1316, "symmetry": "Bu (⊥ b)", "relative_intensity": 0, "raman_active": false, "kinetic_energy": "C 88%", "motion": "stretches C–C"}, {"frequency_cm-1": 1317, "symmetry": "Au (∥ b)", "relative_intensity": 0, "raman_active": false, "kinetic_energy": "C 89%", "motion": "stretches C–C"}, {"frequency_cm-1": 1340, "symmetry": "Ag", "relative_intensity": null, "raman_active": true, "kinetic_energy": "C 93%", "motion": "stretches C–C"}, {"frequency_cm-1": 1345, "symmetry": "Bg", "relative_intensity": null, "raman_active": true, "kinetic_energy": "C 94%", "motion": "stretches C–C"}, {"frequency_cm-1": 1365, "symmetry": "Bu (⊥ b)", "relative_intensity": 16, "raman_active": false, "kinetic_energy": "C 75%, O 24%", "motion": "stretches C–C antisymmetrically"}, {"frequency_cm-1": 1367, "symmetry": "Bg", "relative_intensity": null, "raman_active": true, "kinetic_energy": "C 64%, O 36%", "motion": "stretches C–C"}, {"frequency_cm-1": 1369, "symmetry": "Ag", "relative_intensity": null, "raman_active": true, "kinetic_energy": "C 65%, O 35%", "motion": "stretches C–C"}, {"frequency_cm-1": 1369, "symmetry": "Au (∥ b)", "relative_intensity": 0, "raman_active": false, "kinetic_energy": "C 78%, O 22%", "motion": "stretches C–C antisymmetrically"}, {"frequency_cm-1": 1507, "symmetry": "Bu (⊥ b)", "relative_intensity": 79, "raman_active": false, "kinetic_energy": "C 48%, H 42%"}, {"frequency_cm-1": 1509, "symmetry": "Bg", "relative_intensity": null, "raman_active": true, "kinetic_energy": "H 63%, C 31%", "motion": "bends H₂O groups"}, {"frequency_cm-1": 1536, "symmetry": "Bu (⊥ b)", "relative_intensity": 69, "raman_active": false, "kinetic_energy": "H 50%, C 39%"}, {"frequency_cm-1": 1538, "symmetry": "Ag", "relative_intensity": null, "raman_active": true, "kinetic_energy": "C 71%, H 21%"}, {"frequency_cm-1": 1541, "symmetry": "Bg", "relative_intensity": null, "raman_active": true, "kinetic_energy": "C 65%, H 26%"}, {"frequency_cm-1": 1552, "symmetry": "Au (∥ b)", "relative_intensity": 6, "raman_active": false, "kinetic_energy": "H 65%, C 26%", "motion": "bends H₂O groups"}, {"frequency_cm-1": 1559, "symmetry": "Ag", "relative_intensity": null, "raman_active": true, "kinetic_energy": "H 56%, C 33%", "motion": "bends H₂O groups"}, {"frequency_cm-1": 1578, "symmetry": "Au (∥ b)", "relative_intensity": 0, "raman_active": false, "kinetic_energy": "C 53%, H 33%"}, {"frequency_cm-1": 1587, "symmetry": "Ag", "relative_intensity": null, "raman_active": true, "kinetic_energy": "C 58%, O 22%, H 19%", "motion": "stretches C–O"}, {"frequency_cm-1": 1588, "symmetry": "Bg", "relative_intensity": null, "raman_active": true, "kinetic_energy": "C 70%, O 25%", "motion": "stretches C–O"}, {"frequency_cm-1": 1628, "symmetry": "Bu (⊥ b)", "relative_intensity": 2, "raman_active": false, "kinetic_energy": "C 78%, O 22%", "motion": "stretches C–O"}, {"frequency_cm-1": 1632, "symmetry": "Au (∥ b)", "relative_intensity": 0, "raman_active": false, "kinetic_energy": "C 75%, O 22%", "motion": "stretches C–O"}, {"frequency_cm-1": 1653, "symmetry": "Ag", "relative_intensity": null, "raman_active": true, "kinetic_energy": "H 90%", "motion": "bends H₂O groups"}, {"frequency_cm-1": 1656, "symmetry": "Au (∥ b)", "relative_intensity": 0, "raman_active": false, "kinetic_energy": "H 87%", "motion": "bends H₂O groups"}, {"frequency_cm-1": 3392, "symmetry": "Ag", "relative_intensity": null, "raman_active": true, "kinetic_energy": "H 95%", "motion": "stretches O–H"}, {"frequency_cm-1": 3393, "symmetry": "Au (∥ b)", "relative_intensity": 69, "raman_active": false, "kinetic_energy": "H 95%", "motion": "stretches O–H"}, {"frequency_cm-1": 3398, "symmetry": "Bu (⊥ b)", "relative_intensity": 6, "raman_active": false, "kinetic_energy": "H 95%", "motion": "stretches O–H"}, {"frequency_cm-1": 3399, "symmetry": "Bg", "relative_intensity": null, "raman_active": true, "kinetic_energy": "H 95%", "motion": "stretches O–H"}, {"frequency_cm-1": 3490, "symmetry": "Bu (⊥ b)", "relative_intensity": 100, "raman_active": false, "kinetic_energy": "H 92%", "motion": "stretches O–H antisymmetrically"}, {"frequency_cm-1": 3499, "symmetry": "Bg", "relative_intensity": null, "raman_active": true, "kinetic_energy": "H 92%", "motion": "stretches O–H antisymmetrically"}, {"frequency_cm-1": 3510, "symmetry": "Ag", "relative_intensity": null, "raman_active": true, "kinetic_energy": "H 96%", "motion": "stretches O–H symmetrically"}, {"frequency_cm-1": 3510, "symmetry": "Au (∥ b)", "relative_intensity": 6, "raman_active": false, "kinetic_energy": "H 96%", "motion": "stretches O–H symmetrically"}, {"frequency_cm-1": 3657, "symmetry": "Bu (⊥ b)", "relative_intensity": 48, "raman_active": false, "kinetic_energy": "H 94%", "motion": "stretches O–H"}, {"frequency_cm-1": 3660, "symmetry": "Bg", "relative_intensity": null, "raman_active": true, "kinetic_energy": "H 93%", "motion": "stretches O–H"}, {"frequency_cm-1": 3661, "symmetry": "Ag", "relative_intensity": null, "raman_active": true, "kinetic_energy": "H 93%", "motion": "stretches O–H"}, {"frequency_cm-1": 3662, "symmetry": "Au (∥ b)", "relative_intensity": 10, "raman_active": false, "kinetic_energy": "H 93%", "motion": "stretches O–H"}]}, "ground_state": {"method": "r²SCAN+U+rVV10", "program": "dft", "energy_above_hull_meV_per_atom": 200, "magnetic_order": "ferromagnetic", "kind_of_order_is_decided_in_this_method": false}, "notes_on_the_results": {"notes": ["The Born charges, as means over directions and each element's atoms, are 2.60 for Fe, 0.63 for H, 0.67 for C, −1.38 for O and −0.38 for Cl. A line's dipole needn't follow from the mean Born charges, since their principal values run from 1.82 to 3.91 for Fe, from 0.14 to 1.49 for H, from −2.12 to 3.17 for C, from −3.30 to −0.40 for O and from −0.92 to −0.03 for Cl.", "The remaining notes are on the crystal's structure and ground state.", "Its volume ends 6% smaller than in the measured structure from which it began. The calculation leaves out thermal and zero-point expansion.", "The magnetic order is undecided, since the lowest states are too close to rank with confidence."]}, "run_times": {"this_property": ["r²SCAN+U+rVV10 finite-difference Γ-point phonons with their ground state (44 atoms, 75 k-points, spin-polarised): 3.8 h on 16 vCPUs (Intel Xeon).", "r²SCAN+U+rVV10 single point with Berry-phase polarisation, 67 runs (44 atoms, 192 k-points, spin-polarised): 77 s to 9.4 min each on 16 vCPUs, summing to 4.8 h.", "HSE06 single point (44 atoms, 24 k-points, spin-polarised): 19 min on 16 vCPUs (Intel Xeon).", "HSE06 DFPT permittivity and Born charges with their ground state (44 atoms, 24 k-points, further k-points of its own for the field's response, spin-polarised): 55 min on 32 vCPUs (Intel Xeon).", "Together these used 172 vCPU-hours."]}}